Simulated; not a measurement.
{"formula": "NH4TiOF3", "space_group": "Pma2", "property": "dielectric response", "method": {"name": "r²SCAN perturbation theory for the field, and r²SCAN+rVV10 finite displacements for the vibrations, at 0 K", "program": "dft", "known_error": "In our tests against measurements, in r²SCAN, electronic permittivities under 5, in transition metals' compounds, were typically 10% off (4 crystals), but no tested crystal was molecular or hydrogen-bonded."}, "notes": ["Harmonic stretches of bonds to H lie several per cent above the real ones.", "The indices and the reflectance, at normal incidence, hold well below the gap and above the vibrations, and the polarisability is by Clausius and Mossotti's relation. A single permittivity is a mean over directions, and the single index and the reflectance follow from the mean electronic permittivity. The principal indices are listed lowest first, and the birefringence is their spread.", "Tensors have x along a and y in the plane of a and b, and a Born tensor is that of the atom at its site's listed position, with a row for each direction of the field. An element's sites are numbered in the structure's order.", "The listed frequencies are harmonic, at Γ and transverse, with each degenerate set given once, and a negative one is imaginary. Stability away from Γ wasn't calculated.", "The remaining notes are on the crystal's structure and ground state.", "In a wide-gap oxide of Ti, V, Nb, Ta, Mo or W, the gap in r²SCAN+rVV10 is typically 0 to 15% below the measured edge of absorption, by our tests."], "structure": {"cell": {"a": 7.245, "b": 6.237, "c": 3.904}, "sites": [["N", "2c", 0.25, 0.4238, 0], ["H", "2c", 0.25, 0.291, 0.1622], ["H", "2c", 0.25, 0.5604, 0.1455], ["H", "4d", 0.1369, 0.4195, 0.8425], ["Ti", "2a", 0, 0, 0.4992], ["O", "2c", 0.25, 0.07, 0.4602], ["F", "2a", 0, 0, 0.9923], ["F", "4d", 0.0534, 0.705, 0.52]], "relaxed_in": "r²SCAN+rVV10", "starting_structure": "a calculated one from the Open Quantum Materials Database"}, "values": {"static_permittivity": null, "electronic_permittivity": 3.18, "ionic_permittivity": null, "refractive_index": 1.78, "principal_refractive_indices": [1.614, 1.628, 2.069], "birefringence": 0.454, "reflectance_below_the_gap": 0.079, "electronic_polarisability_Å3_per_formula_unit": 8.86, "static_permittivity_tensor": null, "electronic_permittivity_tensor": [[4.28, 0, 0], [0, 2.65, 0], [0, 0, 2.61]], "born_charges_e": [{"site": "N", "mean": -0.61, "tensor": [[-0.45, 0, 0], [0, -0.74, 0.14], [0, 0.15, -0.65]]}, {"site": "H1", "mean": 0.58, "tensor": [[0.24, 0, 0], [0, 0.85, -0.48], [0, -0.45, 0.65]]}, {"site": "H2", "mean": 0.45, "tensor": [[0.4, 0, 0], [0, 0.52, 0.19], [0, 0.14, 0.44]]}, {"site": "H3", "mean": 0.47, "tensor": [[0.46, -0.01, 0.17], [0.08, 0.47, 0.05], [0.19, 0.03, 0.46]]}, {"site": "Ti", "mean": 5.9, "tensor": [[9.04, 1.45, 0], [0.06, 4.06, 0], [0, 0, 4.6]]}, {"site": "O", "mean": -3.15, "tensor": [[-7.03, 0, 0], [0, -1.21, 0.23], [0, 0.21, -1.22]]}, {"site": "F1", "mean": -1.5, "tensor": [[-0.92, -0.16, 0], [-0.01, -0.52, 0], [0, 0, -3.05]]}, {"site": "F2", "mean": -1.3, "tensor": [[-1.1, 0.19, 0.08], [0.22, -1.96, 0.11], [0.08, 0.13, -0.84]]}], "infrared_active_frequencies_cm-1": [-214, -99, 95, 110, 132, 135, 138, 161, 165, 180, 190, 192, 194, 214, 240, 243, 249, 263, 302, 334, 378, 379, 390, 418, 443, 501, 517, 556, 560, 564, 1399, 1419, 1441, 1480, 1515, 1708, 1748, 1781, 3029, 3042, 3347, 3356, 3390, 3437, 3439], "permittivity_that_each_adds": null, "other_optical_frequencies_cm-1": [-9, 99, 158, 218, 321, 419, 478, 510, 845, 1471, 1688, 3414], "highest_polar_longitudinal_frequency_cm-1": 3450}, "ground_state": {"method": "r²SCAN+rVV10", "program": "dft", "energy_above_hull_meV_per_atom": 44, "magnetic_order": "none"}, "notes_on_the_results": {"notes": ["Light that passes straight through the layers has indices of 1.614 and 2.069, which differ by 0.454.", "The static permittivity is too unsure to count as a result. A vibration at Γ is imaginary, at 214i cm⁻¹, so in r²SCAN+rVV10 the crystal would distort, unless zero-point motion or heat holds it. The ions' response holds only at a minimum. Moving the atoms along the vibration at 214i cm⁻¹ would lower the space group to Pc. From the electrons and the real vibrations alone, the static permittivity would be 9.28 along a, 12.0 along b and 14.1 along c, with a mean of 11.8. That leaves out a polar vibration that came out imaginary or at zero, so a real crystal's value may be far higher for a field along that vibration's dipole.", "The lowest optical vibration's kinetic energy is 58% Ti, 24% F and 15% O, and the highest one's 92% H.", "By site, the lowest vibration's kinetic energy is 58% Ti, 15% F2 and 15% O."]}, "run_times": {"this_property": ["r²SCAN+rVV10 finite-difference Γ-point phonons with their ground state (20 atoms, 54 k-points): 85 s on 16 vCPUs (AMD EPYC).", "r²SCAN DFPT permittivity and Born charges with their ground state (20 atoms, 54 k-points, further k-points of its own for the field's response): 26 s on 16 vCPUs (AMD EPYC).", "Together these used 30 vCPU-minutes."]}}